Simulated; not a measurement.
{"formula": "ScZrPtGa", "space_group": "Amm2", "property": "optical response and colour of a metal", "method": {"name": "r²SCAN", "program": "dft", "known_error": "In our tests on 21 metals, its reflectance near 633 nm missed the measured one by 4 percentage points in the median, but by 19 to 28 in copper, TiN and AuAl₂, and in an earlier test by 38 in VN."}, "notes": ["The spectrum is that of independent particles, without local fields or spin–orbit coupling. The free electrons' damping isn't calculated, but taken as 0.1 eV. The transitions between bands are smeared by 0.1 eV, and their lifetimes, which would smooth peaks and dips, are left out.", "A reflectance is a flat surface's at normal incidence, and the colour is that of its mirror reflection in daylight. They and ε are means over polarisations. The film is free-standing and has that mean ε, and the sunlight is AM1.5G. The sphere is far smaller than the wavelength, and a value for a range is a mean over photon energy.", "The lowest plasmon is taken as the first energy at which ε₁ rises through zero with an ε₂ under 2, or under 5 if that zero is sharp. The strongest peak of energy loss can lie far higher. Over 8 eV ε₁ often grazes zero, so the plasmon can be many eV wide, and another zero could have counted. Its energy hasn't been tested against measurement."], "structure": {"cell": {"a": 4.198, "b": 3.51, "c": 10.34}, "sites": [["Sc", "2a", 0, 0, 0], ["Zr", "2b", 0.5, 0, 0.2906], ["Pt", "2b", 0.5, 0, 0.5584], ["Ga", "2a", 0, 0, 0.7245]], "relaxed_in": "r²SCAN", "starting_structure": "a calculated one from the Alexandria database"}, "values": {"unscreened_plasma_energy_of_free_electrons_eV": 3.39, "least_unscreened_plasma_energy_over_polarisations_eV": 2.48, "polarisation_of_plasmon_and_onset": "along b", "lowest_plasmon_eV": 14.25, "interband_onset_eV": null, "reflectance_percent": {"450 nm": 46, "550 nm": 54, "633 nm": 55, "650 nm": 55}, "permittivity_at_633_nm": {"ε1": -0.84, "ε2": 20}, "interband_ε2": {"0.5 eV": 41, "0.75 eV": 48, "1 eV": 34, "1.25 eV": 29, "1.5 eV": 31, "2 eV": 19, "3 eV": 12, "5 eV": 8.9}, "plasmonic_quality_−ε1/ε2_at_633_nm": 0.04, "colour_CIELAB": {"L*": 78, "a*": -2, "b*": 6, "C*": 7}, "sunlight_absorbed_by_an_opaque_piece_percent": 43, "daylight_through_a_10_nm_film_percent": 25, "width_of_hyperbolic_range_eV": 0.0, "absorption_of_a_small_sphere_in_water_um2_per_um3": {"400 to 700 nm": 17, "700 to 1350 nm": 4.6}, "mean_interband_ε2_from_800_to_2500_nm": 37}, "ground_state": {"method": "r²SCAN", "program": "dft", "energy_above_hull_meV_per_atom": 66, "magnetic_order": "none"}, "notes_on_the_results": {"notes": ["The free electrons' plasma energy is 3.39 eV (2.5 along a, 4.7 along b and 2.5 along c). The plasmon is given for light polarised along b, where the crystal conducts best. That polarisation's ε₁ first rises through zero at 2.53 eV, but with an ε₂ of 13 that is too damped to count as a plasmon. The lowest zero that is sharp, or has little loss, is the plasmon at 14.25 eV.", "Up to 8 eV, the mean ε₂ of the transitions between bands has a local peak of 49 at 0.7 eV. For light polarised along b, the ε₂ of the transitions between bands is already over 1 at 0.3 eV, the lowest energy that is looked at, so no onset is given. A clear window, in which it stays under 1 just above the plasmon, is looked for only where the plasmon lies under 5 eV.", "At 633 nm, by axis, ε is 2.0 + 19i along a, −4.2 + 16i along b and −0.33 + 24i along c. Depending on the polarisation, it reflects 51% along a, 56% along b and 57% along c, a contrast of 6 points.", "The absorption of a small sphere of it in water has no strong, clear peak between 0.5 and 5 eV, but rises to 57 μm² per μm³ by 5 eV. The sphere's plasmon needs ε₁ near −3.5 and a small ε₂.", "From 0.3 eV, the lowest energy that is looked at, to 1.76 eV, ε₁ is negative for one polarisation and positive for another, and that is the widest of several such stretches. But to count as hyperbolic it has to be larger in size than ε₂ in both, and no such range is 0.05 eV wide. Within that stretch it comes nearest at 0.41 eV, where ε is 32 + 36i along a, −78 + 87i along b and 28 + 33i along c."]}, "run_times": {"this_property": ["r²SCAN single point with independent-particle optics (4 atoms, 756 k-points, 378-point k-mesh for the optics, 66 bands, k·p interpolation between the k-points): 45 s on 4 vCPUs (AMD EPYC)."]}}